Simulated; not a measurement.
{"material": "amorphous Si₅₂N₂₃H₁₈B₇ at 2.011 g/cm³", "nominal_atomic_percent": {"B": 7.0, "H": 18.0, "N": 23.0, "Si": 52.0}, "how_its_cells_were_made": "Learned potentials (NEPs) cooled 6 melts of about 114 atoms (starting temperature 3000 to 3400 K) at 6.5 to 28 K/ps, at the stated density. Of several coolings of each, the amorphous one of lowest energy was annealed by the learned potential PET-MAD. The amorphous ones were 4 from NEP89 and 2 from the NEP fitted to PBEsol. VASP, in r²SCAN+rVV10 without spin, then relaxed each glass's atoms at 0 K. Springs hindered gas molecules from forming while it was hot. The density is an input. So fast a quench leaves far more dangling bonds than a real film has, and the composition may really crystallise or unmix.", "cell": "Number 2 of 6. One cell's values scatter about the glass's.", "atoms_in_the_cell": {"B": 8, "H": 21, "N": 27, "Si": 60}, "structure": {"method": "A learned potential's quench, last relaxed in r²SCAN+rVV10 by our DFT code.", "cubic_cell_side_angstrom": 12.148, "positions_angstrom": {"B": [[9.89, 7.64, 10.75], [0.99, 10.17, 5.08], [10.82, 11.12, 10.54], [4.3, 10.11, 1.56], [9.55, 6.95, 5.0], [6.66, 6.74, 2.25], [10.4, 8.31, 8.39], [11.71, 5.07, 2.44]], "H": [[3.98, 8.3, 4.45], [11.48, 10.7, 9.6], [0.66, 11.78, 7.33], [2.12, 7.3, 4.52], [11.04, 7.33, 10.89], [10.98, 0.68, 5.49], [9.0, 5.19, 3.79], [11.6, 2.44, 7.03], [11.02, 10.54, 11.58], [3.06, 9.92, 9.03], [1.57, 7.9, 8.33], [10.77, 5.18, 7.6], [6.42, 5.82, 3.01], [2.11, 7.38, 9.8], [2.18, 8.03, 0.22], [11.14, 4.36, 5.12], [9.46, 7.15, 0.56], [6.87, 5.05, 10.38], [9.0, 5.54, 7.05], [6.05, 0.65, 3.81], [10.66, 11.8, 2.03]], "N": [[10.9, 6.97, 5.46], [11.65, 7.59, 8.07], [10.39, 4.83, 2.17], [7.57, 10.33, 9.73], [8.7, 5.95, 4.39], [6.12, 6.87, 5.6], [5.13, 9.78, 2.66], [2.22, 7.28, 8.8], [4.65, 8.32, 7.63], [6.67, 6.43, 0.86], [3.81, 5.85, 6.87], [7.43, 8.61, 7.55], [4.5, 6.12, 9.61], [9.01, 7.47, 11.86], [10.16, 9.17, 7.22], [0.3, 5.84, 3.49], [7.61, 10.72, 3.34], [6.5, 5.31, 7.84], [0.87, 5.65, 6.52], [8.68, 8.07, 5.19], [6.05, 9.61, 5.4], [3.72, 10.88, 4.89], [6.86, 9.22, 0.58], [7.04, 7.89, 2.98], [9.47, 8.17, 9.47], [6.85, 7.58, 10.19], [0.45, 9.22, 5.72]], "Si": [[11.44, 8.27, 6.47], [8.57, 2.66, 5.54], [5.35, 3.51, 11.6], [6.72, 2.31, 10.2], [6.84, 9.46, 2.34], [3.75, 4.65, 10.28], [0.33, 4.38, 9.69], [4.68, 9.6, 4.34], [9.87, 2.18, 0.07], [2.38, 10.77, 1.85], [4.6, 1.91, 1.1], [6.8, 4.64, 0.98], [7.2, 0.26, 2.92], [7.51, 0.63, 6.2], [5.2, 3.34, 5.2], [8.56, 2.87, 8.9], [1.71, 1.46, 4.74], [8.96, 0.69, 8.05], [11.91, 5.63, 5.15], [5.29, 3.61, 2.67], [10.7, 1.15, 2.07], [7.29, 7.69, 11.93], [6.03, 8.32, 6.59], [9.13, 3.87, 1.57], [2.92, 3.48, 4.8], [3.89, 11.57, 6.48], [8.9, 11.48, 10.01], [1.86, 0.48, 7.03], [5.36, 1.28, 6.63], [2.37, 3.6, 8.64], [5.87, 10.84, 9.78], [7.44, 7.11, 4.48], [11.53, 0.87, 10.68], [6.24, 6.04, 9.48], [2.41, 4.81, 6.64], [1.84, 6.65, 3.23], [1.61, 1.65, 11.09], [10.67, 2.88, 9.98], [7.8, 8.68, 9.22], [8.01, 0.92, 11.51], [8.78, 2.1, 3.18], [1.16, 3.98, 1.59], [8.01, 4.47, 7.32], [0.74, 1.86, 2.54], [2.81, 1.36, 9.05], [12.01, 5.89, 7.98], [1.95, 8.5, 1.62], [2.37, 0.89, 1.03], [5.21, 0.98, 9.01], [10.46, 1.62, 6.53], [3.78, 6.93, 8.23], [4.34, 9.95, 8.25], [6.32, 0.3, 0.8], [5.45, 5.45, 6.4], [2.25, 11.38, 4.12], [7.48, 10.66, 5.12], [1.74, 4.05, 11.49], [3.1, 4.65, 2.76], [8.66, 9.2, 6.44], [5.59, 10.36, 12.13]]}}, "density": {"method": "It's an input.", "g_per_cm3": 2.01}, "pressure": {"method": "The static pressure at that density, in r²SCAN+rVV10 by our DFT code.", "known_error": "It was within 1.5 GPa of VASP's in 19 films. It depends on the quench, and isn't a prediction of a deposited film's stress.", "gpa": -1.5}, "thermal_conductivity": {"method": "Calculated by the harmonic theory of Allen and Feldman, in r²SCAN+rVV10 without spin, by our plane-wave PAW DFT code. That relaxed the cell's atoms again at its volume, to 0.003 eV/Å, and found its force constants by perturbation theory, at 500 eV and the k-point (¼, ¼, ¼). They were interpolated to 4×4×4 wavevectors. The long-ranged forces of the Born charges are left out in this cell, where the filled and empty levels at that k-point, which may be a defect's, lie within 0.5 eV, and the levels there are smeared by 0.05 eV. A mode's diffusivity sums its couplings to the others by the heat flux, and we gave that sum's delta function a Gaussian's standard deviation of 1.3 meV, which is four spacings of the lower half of the modes. The modes have Bose–Einstein statistics, and the structure is frozen at every temperature. Anharmonicity, the long free paths of sound waves, any electrons' heat and a film's interfaces are left out.", "known_error": "It failed its check, and can read far too low. For 17 films of silicon nitride, silicon and carbon at room temperature, it gave a median 0.7 of the measured value, and 0.4 to 1.0 for eight in ten. It told them apart no better than one constant does. Hydrogenated silicon came out at a third of the measured value, and a bulk diamond-like carbon at under a tenth. Three carbon films read 0.8 to 1.5 at room temperature, and 0.4 to 0.9 at 100 K.", "cautions": ["Some of these results are doubtful; see the notes after them."], "at_300_k_w_per_m_k": 0.623, "along_x_y_and_z_at_300_k_w_per_m_k": [0.594, 0.549, 0.726], "by_temperature_w_per_m_k": {"100 K": 0.335, "150 K": 0.461, "200 K": 0.539, "250 K": 0.589, "300 K": 0.623, "400 K": 0.662, "500 K": 0.684, "600 K": 0.696}, "notes_on_the_results": {"cautions": ["In this cell, halving or doubling the Gaussian changes the value at 100 K by 11%."]}}, "run_times": ["r²SCAN+rVV10 relaxation, perturbation theory and Allen–Feldman sums in our DFT code (116 atoms): 2,015 s on 16 vCPUs (AMD EPYC)."]}